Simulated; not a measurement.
{"material": "amorphous SiO₂/largely crystalline HfO₂ with an oxide layer of 50% Al and 50% Na", "family": "dipole layers between amorphous silica and largely crystalline hafnia", "design": {"dopant": "Na", "codopant": "Al", "share": 50}, "added_cations_1e14_per_cm2": {"Al": 3.63, "Na": 3.63}, "method": "Learned potentials made this structure. NEP89 quenched the two films, and PET-MAD relaxed them, and then, with every mass set to 25 u, melted the middle of the stack at 5000 K, held it at 3200 K for 4.5 ps, cooled it to 1400 K in 9 ps and then to 100 K, and relaxed it. r²SCAN at 500 eV (PAW, Γ point, dipole correction) then relaxed it for up to 12 steps, towards 0.12 eV/Å. Atoms tagged 0 stayed where the potentials put them, and those tagged 2 moved as one body. The undoped stacks' and crystalline oxides' values were calculated beforehand in the DFT code, with the same PAW files. A threshold shift is the vacuum step of a blank, which is the same stack with a layer of HfO₂, less this stack's.", "check_against_measurements": "This method missed its check: for six elements, differences between mean shifts were 0.32 V off, where 0.25 was allowed and predicting no change gives 0.44. That supports a large change's direction, and not its size. The other quantities are unchecked. Measured with Al alone, in other stacks: +40 mV for each 10¹⁴/cm² (Suarez-Segovia et al., IEEE Electron Device Letters), and +0.12 V for 0.56 nm of its oxide (Zheng et al., IEEE Transactions on Electron Devices, 2022). No measured shift was compared for Na.", "limits": "There is no silicon channel, gate metal or fixed charge, and the layer was put at the interface by hand. The potentials have no explicit long-range electrostatics. PET-MAD's energies favour large dipoles more than r²SCAN's do, so it probably exaggerates differences between layers. The slab's free faces can set its gap. The melt's height is fixed by an assumed volume for each oxide, which the added thickness mostly repeats.", "note": "This is one small glass. Its step scatters from glass to glass by 0.6 to 1.2 V, depending on the layer, so only the mean of many is a prediction. A state's shares are as the DFT code divides it among the atoms, and another division would give other shares.", "zero_of_the_shifts": "The blank only adds HfO₂ to HfO₂, which should shift nothing, yet its vacuum step lies 0.26 ± 0.05 V from that of the stack with no layer, for an unknown cause. So the zero of these shifts is unsure by about that much, and those from the blank were mostly more negative than the measured ones.", "threshold_shift_of_all_cells_V": {"mean": -0.811, "standard_error": 0.077, "cells": 125, "mean_from_the_stack_with_no_layer": -0.545}, "r2SCAN": {"vacuum_step_hafnia_less_silica_eV": -0.475, "slab_gap_eV": 3.877, "highest_filled_state_shares": {"Si": 0.0, "O": 0.93, "Hf": 0.06, "Al": 0.0, "Na": 0.0}, "lowest_empty_state_shares": {"Si": 0.02, "O": 0.5, "Hf": 0.38, "Al": 0.04, "Na": 0.05}, "threshold_shift_V": -0.486, "largest_force_left_eV_per_angstrom": 0.111, "dopants": {"Al": {"effective_coordination_number": 3.95, "oxygen_bond_angstrom": 1.773, "share_of_its_oxygens_on_Si": 0.27, "share_of_its_oxygens_on_Hf": 0.73}, "Na": {"effective_coordination_number": 4.44, "oxygen_bond_angstrom": 2.449, "share_of_its_oxygens_on_Si": 0.37, "share_of_its_oxygens_on_Hf": 0.74}}, "Si_O_Si_bridges": 43, "oxygens_on_one_Si": 10, "O_O_bonds": 0}, "structure_from_the_learned_potentials": {"cell_angstrom": [10.5, 10.5, 28.0], "elements": "Si O Si O O Si Si O Si O O O O Si O Si O O O O Si O Si O O Si Si Si O O O O Si O O Si O O O Si O O O Si O Si O O O O O O O Si Si O O O O O O O Si Si Si O Si O O Si O O Hf Hf Hf Hf Hf O O O Hf Hf O Hf Hf O O O O O O Hf O O O O O O Hf Hf O Hf O O O O O O Hf O O O Hf O Hf O Hf Hf O O O O O Hf O Hf O O O O O Hf Hf O Hf Hf O O O O O O O O O Al Na O Na Na O Al O Al O O O O Na Al", "tags": "1111001010010000000001011110000101010010101000101011001100011111111100112221222221112211211212121111121211121212221211212212121212211221211121221111111111111111", "positions_angstrom": [[7.201, 4.8, 8.959], [5.615, 2.051, 11.688], [0.502, 1.991, 11.401], [1.338, 2.259, 12.765], [0.617, 8.298, 5.626], [5.634, 7.336, 8.307], [6.214, 3.569, 11.523], [6.863, 6.361, 8.757], [1.608, 6.829, 11.188], [8.092, 10.269, 7.703], [0.619, 5.64, 5.762], [4.802, 7.859, 9.586], [3.835, 1.949, 5.136], [0.667, 4.243, 6.592], [4.625, 6.351, 7.481], [8.202, 0.136, 6.108], [4.425, 3.103, 7.378], [7.179, 9.641, 5.296], [0.771, 4.534, 8.191], [8.822, 2.155, 8.337], [4.677, 1.736, 8.216], [6.092, 4.121, 9.975], [8.435, 2.931, 6.97], [2.582, 9.638, 9.425], [7.795, 3.348, 11.788], [5.164, 5.387, 14.013], [4.436, 1.059, 11.106], [1.352, 7.004, 6.222], [7.817, 1.752, 5.985], [5.42, 7.312, 5.135], [9.778, 3.491, 6.27], [10.382, 9.553, 10.162], [3.579, 0.453, 5.779], [9.134, 8.837, 18.662], [2.006, 3.444, 6.16], [3.709, 8.854, 10.274], [9.753, 10.49, 5.628], [1.272, 7.04, 7.856], [2.809, 7.981, 11.306], [5.799, 8.831, 5.701], [4.806, 9.966, 10.825], [2.869, 7.014, 5.674], [3.51, 0.834, 12.374], [7.788, 0.97, 8.751], [6.238, 1.427, 8.54], [0.658, 9.84, 6.124], [8.618, 4.762, 9.714], [2.009, 0.063, 5.569], [0.284, 6.775, 10.146], [0.725, 9.852, 7.733], [8.008, 0.315, 10.211], [9.837, 0.983, 11.899], [3.978, 0.544, 7.357], [3.627, 3.347, 5.982], [2.292, 6.046, 15.108], [1.127, 1.262, 10.026], [5.976, 8.555, 7.294], [4.214, 4.76, 5.383], [7.401, 4.099, 7.493], [3.506, 5.384, 14.21], [0.992, 6.754, 12.649], [3.982, 1.741, 9.702], [9.007, 4.285, 11.21], [1.129, 5.912, 9.021], [9.237, 10.204, 11.12], [5.544, 4.601, 12.601], [1.076, 10.247, 9.297], [9.047, 5.537, 12.202], [4.566, 9.791, 5.218], [4.319, 6.324, 5.878], [10.373, 3.444, 11.049], [2.342, 5.7, 10.144], [6.908, 4.376, 21.333], [9.495, 2.623, 22.432], [4.245, 9.626, 22.425], [9.895, 6.193, 13.82], [9.497, 9.623, 22.429], [8.348, 0.877, 22.857], [5.499, 6.124, 20.849], [2.777, 6.125, 21.044], [1.661, 4.376, 21.336], [1.924, 6.182, 18.452], [1.58, 0.887, 19.246], [6.018, 2.631, 18.661], [9.494, 6.122, 22.431], [5.539, 4.379, 22.808], [6.594, 7.964, 19.245], [0.257, 6.582, 17.31], [0.289, 7.878, 22.798], [4.575, 9.993, 15.694], [2.326, 9.735, 17.318], [1.662, 7.876, 21.328], [9.09, 7.871, 14.766], [8.347, 4.376, 22.86], [1.936, 0.138, 14.833], [0.288, 4.372, 22.806], [6.787, 9.477, 14.043], [9.891, 0.981, 17.972], [8.371, 0.74, 16.752], [0.716, 2.634, 18.5], [6.974, 0.697, 19.056], [6.91, 7.871, 21.33], [4.632, 1.9, 17.364], [2.774, 2.628, 21.048], [7.84, 6.211, 17.377], [5.574, 4.42, 15.28], [5.467, 7.148, 16.825], [0.25, 2.618, 20.85], [3.922, 3.748, 16.314], [8.029, 6.122, 21.038], [7.344, 9.455, 16.929], [5.496, 2.634, 20.849], [6.912, 0.876, 21.33], [2.774, 9.627, 21.037], [0.552, 9.731, 18.619], [5.538, 0.878, 22.797], [8.211, 4.381, 16.728], [5.796, 8.491, 15.483], [8.348, 7.869, 22.857], [6.974, 4.335, 19.137], [8.024, 2.628, 21.043], [3.098, 7.88, 22.855], [3.803, 6.716, 18.718], [4.245, 2.628, 22.434], [0.013, 9.244, 16.574], [1.659, 0.876, 21.33], [8.847, 4.823, 14.962], [3.098, 0.874, 22.856], [7.308, 2.483, 16.953], [0.247, 9.627, 20.844], [5.539, 7.876, 22.801], [5.705, 6.201, 18.547], [3.248, 0.789, 16.445], [3.098, 4.379, 22.865], [4.246, 6.126, 22.434], [9.217, 7.658, 16.965], [5.497, 9.622, 20.842], [4.847, 4.269, 17.984], [1.606, 4.345, 19.187], [1.514, 8.025, 19.232], [0.254, 6.121, 20.851], [3.552, 2.203, 14.852], [0.288, 0.871, 22.804], [8.021, 9.623, 21.048], [5.657, 6.926, 14.021], [8.52, 9.472, 14.001], [0.329, 3.172, 15.087], [0.933, 5.282, 14.731], [6.411, 8.279, 12.074], [3.946, 8.975, 19.055], [2.687, 5.387, 16.59], [1.566, 9.156, 15.761], [8.919, 0.45, 14.924], [7.446, 9.43, 18.855], [2.198, 7.644, 15.2], [2.052, 2.524, 16.977], [8.746, 9.191, 12.26], [9.862, 3.611, 17.378], [5.6, 1.004, 13.961], [2.51, 1.357, 13.652]]}, "structure_after_r2SCAN": {"cell_angstrom": [10.5, 10.5, 28.0], "elements": "Si O Si O O Si Si O Si O O O O Si O Si O O O O Si O Si O O Si Si Si O O O O Si O O Si O O O Si O O O Si O Si O O O O O O O Si Si O O O O O O O Si Si Si O Si O O Si O O Hf Hf Hf Hf Hf O O O Hf Hf O Hf Hf O O O O O O Hf O O O O O O Hf Hf O Hf O O O O O O Hf O O O Hf O Hf O Hf Hf O O O O O Hf O Hf O O O O O Hf Hf O Hf Hf O O O O O O O O O Al Na O Na Na O Al O Al O O O O Na Al", "tags": "1111001010010000000001011110000101010010101000101011001100011111111100112221222221112211211212121111121211121212221211212212121212211221211121221111111111111111", "positions_angstrom": [[7.233, 4.804, 8.942], [5.69, 1.941, 11.614], [0.567, 1.94, 11.354], [1.418, 2.163, 12.714], [0.617, 8.298, 5.626], [5.634, 7.336, 8.307], [6.315, 3.442, 11.425], [6.863, 6.361, 8.757], [1.68, 6.782, 11.161], [8.092, 10.269, 7.703], [0.619, 5.64, 5.762], [4.804, 7.785, 9.599], [3.835, 1.949, 5.136], [0.667, 4.243, 6.592], [4.625, 6.351, 7.481], [8.202, 0.136, 6.108], [4.425, 3.103, 7.378], [7.179, 9.641, 5.296], [0.771, 4.534, 8.191], [8.822, 2.155, 8.337], [4.677, 1.736, 8.216], [6.15, 4.049, 9.909], [8.435, 2.931, 6.97], [2.617, 9.581, 9.378], [7.9, 3.205, 11.634], [5.263, 5.223, 13.882], [4.491, 0.996, 11.024], [1.352, 7.004, 6.222], [7.817, 1.752, 5.985], [5.42, 7.312, 5.135], [9.778, 3.491, 6.27], [10.431, 9.518, 10.118], [3.579, 0.453, 5.779], [9.3, 8.572, 18.465], [2.006, 3.444, 6.16], [3.74, 8.826, 10.256], [9.753, 10.49, 5.628], [1.272, 7.04, 7.856], [2.828, 7.98, 11.302], [5.799, 8.831, 5.701], [4.89, 9.933, 10.681], [2.869, 7.014, 5.674], [3.525, 0.682, 12.23], [7.788, 0.97, 8.751], [6.238, 1.427, 8.54], [0.658, 9.84, 6.124], [8.675, 4.757, 9.647], [2.009, 0.063, 5.569], [0.333, 6.745, 10.152], [0.725, 9.852, 7.733], [8.039, 0.289, 10.192], [9.889, 0.944, 11.841], [3.978, 0.544, 7.357], [3.627, 3.347, 5.982], [2.395, 5.783, 14.894], [1.185, 1.227, 9.975], [5.976, 8.555, 7.294], [4.214, 4.76, 5.383], [7.401, 4.099, 7.493], [3.61, 5.194, 13.968], [1.098, 6.598, 12.616], [3.979, 1.753, 9.684], [9.078, 4.21, 11.114], [1.164, 5.902, 9.01], [9.285, 10.166, 11.067], [5.676, 4.479, 12.476], [1.123, 10.215, 9.276], [9.076, 5.454, 12.114], [4.566, 9.791, 5.218], [4.319, 6.324, 5.878], [10.468, 3.405, 10.987], [2.413, 5.696, 10.085], [7.118, 4.097, 21.074], [9.705, 2.344, 22.173], [4.455, 9.346, 22.166], [9.988, 5.963, 13.741], [9.708, 9.343, 22.17], [8.558, 0.597, 22.598], [5.709, 5.845, 20.59], [2.987, 5.846, 20.785], [1.871, 4.097, 21.077], [2.06, 5.914, 18.221], [1.8, 0.62, 18.978], [6.151, 2.365, 18.442], [9.704, 5.842, 22.172], [5.749, 4.099, 22.549], [6.78, 7.684, 19.007], [0.37, 6.284, 17.09], [0.499, 7.599, 22.539], [4.7, 9.787, 15.529], [2.472, 9.434, 17.086], [1.872, 7.597, 21.069], [9.16, 7.64, 14.618], [8.557, 4.097, 22.601], [2.035, -0.082, 14.654], [0.498, 4.092, 22.547], [6.903, 9.289, 13.871], [10.058, 0.703, 17.797], [8.495, 0.513, 16.62], [0.861, 2.362, 18.295], [7.184, 0.427, 18.8], [7.12, 7.592, 21.071], [4.711, 1.636, 17.241], [2.984, 2.349, 20.789], [7.943, 5.961, 17.155], [5.661, 4.238, 15.13], [5.579, 6.942, 16.629], [0.46, 2.339, 20.591], [4.033, 3.49, 16.153], [8.239, 5.843, 20.779], [7.499, 9.19, 16.731], [5.706, 2.355, 20.59], [7.122, 0.597, 21.071], [2.984, 9.347, 20.778], [0.73, 9.461, 18.385], [5.748, 0.598, 22.538], [8.316, 4.109, 16.583], [5.937, 8.302, 15.325], [8.558, 7.589, 22.598], [7.179, 4.047, 18.856], [8.234, 2.348, 20.784], [3.308, 7.6, 22.596], [3.95, 6.429, 18.478], [4.455, 2.348, 22.175], [0.155, 8.955, 16.363], [1.869, 0.596, 21.071], [8.963, 4.559, 14.818], [3.308, 0.595, 22.597], [7.393, 2.219, 16.715], [0.457, 9.348, 20.585], [5.749, 7.597, 22.542], [5.854, 5.942, 18.306], [3.343, 0.546, 16.295], [3.308, 4.1, 22.606], [4.457, 5.847, 22.175], [9.34, 7.398, 16.797], [5.707, 9.342, 20.582], [4.996, 4.004, 17.796], [1.791, 4.06, 18.941], [1.691, 7.756, 18.986], [0.464, 5.842, 20.592], [3.726, 1.949, 14.696], [0.498, 0.592, 22.545], [8.231, 9.344, 20.789], [5.775, 6.751, 13.87], [8.632, 9.269, 13.886], [0.357, 2.897, 14.914], [1.051, 4.982, 14.545], [6.613, 7.987, 11.964], [4.128, 8.681, 18.777], [2.824, 5.133, 16.372], [1.694, 8.901, 15.537], [9.043, 0.234, 14.802], [7.615, 9.158, 18.643], [2.305, 7.379, 15.013], [2.151, 2.293, 16.733], [8.861, 9.076, 12.151], [9.957, 3.303, 17.202], [5.74, 0.807, 13.854], [2.589, 1.193, 13.545]]}, "run_times": ["melt and quench of 2 cells with the learned potential PET-MAD, 64 runs (160 atoms): 2,497 to 6,176 s each on 4 vCPUs (AMD EPYC, Intel Xeon).", "r²SCAN relaxation, 125 runs (160 atoms): 102 to 936 s each on 16 vCPUs (AMD EPYC, Intel Xeon).", "HSE06 single point, 4 runs (160 atoms): 386 to 855 s each on 16 vCPUs (AMD EPYC, Intel Xeon)."]}